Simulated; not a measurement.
{"formula": "Y8RhGa2", "space_group": "C2/m", "property": "relaxed structure and formation energy", "method": {"name": "r²SCAN", "program": "dft", "known_error": "On alloys and other crystals with few anions or none in our tests, it missed measured formation enthalpies by 0.05 eV per atom and volumes by 1.5% on average. Its competing phases and elements may have used any of our builds. Put on one zero, their energies agreed within 0.13 meV per atom in nine of ten, but about one magnetic run in fifty ended in another state."}, "notes": ["A learned potential took the relaxation's first steps, and DFT finished it. No distortion of lower symmetry was looked for, except any that an order of spins or orbitals brings, so the crystal may be unstable against one.", "The hull is built from a list of measured and predicted phases of these elements, in the same method. Most of those were relaxed by a learned potential and then loosely by DFT, which in a few left the potential's cell as it was.", "In our tests the cohesive energies of 22 transition metals missed by 0.4 eV per atom on average, and a compound carries its elements' errors in proportion.", "The states at the Fermi level are averaged over about 0.1 eV.", "A label such as Y1 counts that element's sites, in the structure's order.", "The formation energy is relative to hcp Y (ferromagnetic in r²SCAN, unlike the real metal; the moments lower that metal by about 40 meV per Y atom), fcc Rh and α-Ga.", "Our list of phases has no other structure of this formula, so none was compared."], "structure": {"cell": {"a": 18.713, "b": 4.91, "c": 6.613, "beta": 103.51}, "sites": [["Y", "4i", 0.0887, 0, 0.4546], ["Y", "4i", 0.1538, 0, 0.9864], ["Y", "4i", 0.2883, 0, 0.6709], ["Y", "4i", 0.4739, 0, 0.2115], ["Rh", "2a", 0, 0, 0], ["Ga", "4i", 0.3157, 0, 0.2456]], "relaxed_in": "r²SCAN", "before_relaxation": {"source": "a calculated one from the Alexandria database", "space_group": "C2/m", "cell": {"a": 18.5, "b": 4.952, "c": 6.623, "beta": 102.14}, "sites": [["Y", "4i", 0.0897, 0, 0.4559], ["Y", "4i", 0.1525, 0, 0.9814], ["Y", "4i", 0.2898, 0, 0.6773], ["Y", "4i", 0.475, 0, 0.2185], ["Rh", "2a", 0, 0, 0], ["Ga", "4i", 0.3125, 0, 0.2428]]}}, "values": {"formation_energy_eV_per_atom": -0.406, "energy_above_hull_meV_per_atom": 80, "cohesive_energy_eV_per_atom": 4.41, "band_gap_eV": 0.0, "states_at_fermi_level_per_eV_per_atom": 0.7, "unenhanced_sommerfeld_coefficient_mJ_per_K2_per_mol_of_atoms": 1.64, "density_g_per_cm3": 5.36, "volume_Å3_per_atom": 26.85, "magnetic_order": "none", "dimensions_of_bonding": 3, "is_polar": false, "nearest_neighbours_Å": {"Y–Rh": 2.9, "Y–Ga": 2.97}, "neighbours": {"Y1": "1 Rh at 3.08 Å, 2 Ga at 3.39 Å and 10 Y at 3.41 to 3.67 Å", "Y2": "1 Rh at 2.90 Å, 3 Ga (2 at 3.02 and 1 at 3.11 Å) and 7 Y at 3.35 to 3.63 Å", "Y3": "4 Ga (1 at 2.97, 2 at 3.26 and 1 at 3.71 Å) and 8 Y at 3.35 to 3.67 Å", "Y4": "2 Rh at 2.92 Å, 1 Ga at 3.02 Å and 8 Y at 3.17 to 3.71 Å", "Rh": "8 Y (2 at 2.90, 4 at 2.92 and 2 at 3.08 Å) [cube]", "Ga": "10 Y at 2.97 to 3.71 Å"}, "lowest_mixture_of_other_formulas": [{"formula": "Y3Ga2", "space_group": "I4/mcm", "share_of_atoms": 0.455, "formation_energy_eV_per_atom": -0.653, "structure_is_from": "the Materials Project"}, {"formula": "Y3Rh", "space_group": "Pnma", "share_of_atoms": 0.364, "formation_energy_eV_per_atom": -0.52, "structure_is_from": "the Materials Project"}, {"formula": "Y", "share_of_atoms": 0.182}], "energy_above_that_mixture_meV_per_atom": 80}, "notes_on_the_results": {"notes": ["No lower state came from starting with parallel or opposed spins. The first, coarse run had moments, which died in the relaxation."]}, "run_times": {"relaxation_and_ground_state": ["The learned potential PET-MAD, first guess at the structure, which DFT may not use (11 atoms): 15 s on 4 vCPUs (AMD EPYC).", "r²SCAN single point, 3 runs (11 atoms): from 13 s (120 k-points, light settings) to 34 s (36 k-points, spin-polarised) on 4 vCPUs (AMD EPYC), summing to 65 s.", "r²SCAN single point, 9 runs: from 10 s (11 atoms, 120 k-points, spin-polarised, light settings) to 32 s (22 atoms, 60 k-points, spin-polarised, light settings) on 16 vCPUs (AMD EPYC), summing to 2.7 min.", "r²SCAN relaxation, 2 runs (11 atoms, 144 k-points, spin-polarised, 9 steps): 60 to 66 s each on 16 vCPUs (AMD EPYC).", "r²SCAN single point with band energies (11 atoms, 196 k-points, bands at 233 k-points): 20 s on 16 vCPUs (AMD EPYC).", "Together these used 87 vCPU-minutes."]}}